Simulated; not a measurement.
{"formula": "K3ScOs2O9", "space_group": "P-3m1", "property": "Bader charges", "method": {"name": "r²SCAN, with Bader's analysis of the density", "program": "our DFT code", "known_error": "In our tests on over 100 crystals, our DFT code's and VASP's mean charges of an element differed by 0.01 e in the median, and by about 0.3 e at most, in perchlorates, where our DFT code's match a calculation with all the electrons."}, "notes": ["Sites are numbered by element in the order of the structure's list, and are given only where an element's atoms differ by 0.05 e or more.", "A Bader charge is not an oxidation state: in a salt it's usually smaller, and in an alloy it also counts how the atoms share the space.", "Our own script averages the atoms' charges, and gives any maximum of the density on a bond between two like atoms of a non-metal or metalloid to those atoms.", "Electrons between the atoms, as in an electride, count as an atom's unless the density has a maximum there.", "The values leave out spin–orbit coupling.", "The remaining notes are on the crystal's structure and ground state.", "Without a U, r²SCAN can turn an insulating oxide or halide with moments into a metal.", "r²SCAN can give a metal moments that are too large, or that the real one lacks, and can choose the wrong order."], "caution": "The crystal's structure or ground state is in some doubt; see the notes after the results.", "structure": {"cell": {"a": 5.567, "c": 6.851}, "sites": [["K", "1a", 0, 0, 0], ["K", "2d", "1/3", "2/3", 0.3387], ["Sc", "1b", 0, 0, 0.5], ["Os", "2d", "1/3", "2/3", 0.8387], ["O", "3e", 0.5, 0, 0], ["O", "6i", 0.1746, 0.8254, 0.6812]], "relaxed_in": "r²SCAN", "starting_structure": "a calculated one from the Alexandria database"}, "values": {"mean_charges_e": {"K": 0.84, "Sc": 2.1, "Os": 2.55, "O": -1.08}, "charges_of_unlike_sites_e": {"O1": -1.05, "O2": -1.1}, "mean_basin_volumes_Å3": {"K": 15.3, "Sc": 8.3, "Os": 9.9, "O": 12.2}}, "ground_state": {"method": "r²SCAN", "program": "our DFT code", "energy_above_hull_meV_per_atom": 0, "magnetic_order": "antiferromagnetic", "kind_of_order_is_decided_in_this_method": false}, "notes_on_the_results": {"notes": ["The remaining notes are on the crystal's structure and ground state.", "The magnetic order is undecided, since the lowest states are too close to rank with confidence.", "The moments vanish in a run with spin–orbit coupling, so the magnetic order that is given may exist only without it."]}, "run_times": {"this_property": ["Our DFT code, r²SCAN single point with Bader charges (30 atoms, 243 k-points, spin-polarised): 72 s on 16 vCPUs (Intel Xeon)."]}}